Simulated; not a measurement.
{"formula": "RbAlSiO4", "space_group": "P6_3", "property": "refractive index and optical absorption", "method": {"name": "r²SCAN by independent particles, moved to HSE06's gap, without excitons, local fields, phonons or spin–orbit coupling", "program": "dft", "known_error": "In our tests on 54 crystals with direct gaps over 1.2 eV, it missed the refractive index measured below the gap by 3% on average, while Abbe numbers were about a quarter too high, and absorption near the edge was often only half the measured."}, "notes": ["The onsets share the error of HSE06's gap. In our tests on 19 crystals other than halides to which it gave over 6 eV, HSE06 missed the measured gap, mostly an edge of absorption, by 0.65 eV on average, and was usually too narrow.", "Coordinates of k are in the reciprocal axes of the conventional cell.", "The remaining notes are on the crystal's structure and ground state.", "The gap in r²SCAN is typically 20 to 30% too narrow, by our tests."], "values": {"refractive_index_at_long_wavelengths": 1.54, "electronic_permittivity": 2.36, "refractive_index_at_589_nm": 1.55, "refractive_index_at_589_nm_by_polarisation": {"across c": 1.55, "along c": 1.54}, "birefringence_at_long_wavelengths": 0.006, "birefringence_at_589_nm": 0.006, "abbe_number": 79, "onset_of_direct_absorption_at_1_per_μm_eV": 7.89, "onset_above_band_gap_eV": 1.51, "onset_of_direct_absorption_at_10_per_μm_eV": 8.36, "direct_absorption_at_589_nm_per_μm": 0, "efficiency_of_an_ideal_solar_cell_0.5_μm_thick_by_direct_absorption_percent": 0.0}, "measured": ["Measured: refractive index 1.526 (hexagonal, nepheline type, at 589 nm, along c).", "Measured: refractive index 1.53 (hexagonal, nepheline type, at 589 nm, in the basal plane)."], "structure": {"cell": {"a": 5.266, "c": 8.813}, "sites": [["Rb", "2a", 0, 0, 0], ["Al", "2b", "1/3", "2/3", 0.1913], ["Si", "2b", "1/3", "2/3", 0.8098], ["O", "2b", "1/3", "2/3", 0.9937], ["O", "6c", 0.0141, 0.6021, 0.7515]], "relaxed_in": "r²SCAN", "starting_structure": "a calculated one from the Open Quantum Materials Database"}, "ground_state": {"method": "r²SCAN", "program": "dft", "energy_above_hull_meV_per_atom": 0, "magnetic_order": "none"}, "notes_on_the_results": {"notes": ["Every transition is moved up by 1.11 eV, which makes the least direct gap 6.43 eV, as in HSE06. The band gap in HSE06 is 6.38 eV, and without phonons nothing is absorbed between the two.", "The transition across r²SCAN's least direct gap, at a point near k = (0, 0, 0.07), is forbidden or nearly so: its Kane energy 2|p|²/m is under 0.01 eV. The first transition at that point whose mean Kane energy is 1 eV or more lies 1.50 eV higher.", "Direct absorption that is under 1 per μm, but can still matter in a thick piece, begins at the least direct gap of 6.43 eV.", "The polarisations' onsets lie close together: their spread, from where one reaches 1 per μm to where all do, is 0.03 eV.", "Up to 13 eV, the mean ε₂, smoothed by 0.1 eV, has peaks of 2.4 at 10.1 eV, 2.3 at 11.4 eV and 2.2 at 12.0 eV."]}, "run_times": {"this_property": ["HSE06 single point with band energies (14 atoms, 48 k-points, bands at 6 k-points): 25 s on 16 vCPUs (Intel Xeon).", "r²SCAN single point with independent-particle optics (14 atoms, 108 k-points, 85 bands, k·p interpolation between the k-points): 66 s on 4 vCPUs (Intel Xeon).", "r²SCAN single point with independent-particle optics (14 atoms, 108 k-points, 1 k-point for the optics, 28 empty bands): 17 s on 4 vCPUs (Intel Xeon).", "Together these used 12 vCPU-minutes."]}}